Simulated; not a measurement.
{"formula": "B8S16", "space_group": "P2_1/c", "property": "electric field gradients and quadrupole couplings", "method": {"name": "r²SCAN+rVV10", "program": "dft", "known_error": "In our tests on 74 crystals, 83 quadrupole couplings of various elements lay typically 10% from the measured ones, and within 25% four times in five, though small ones can be far off."}, "notes": ["The gradients are for atoms at rest. Vzz is the tensor's principal value of largest size. A coupling is the size of eQVzz/h, for the isotope's tabulated quadrupole moment Q (Stone, IAEA, INDC(NDS)-0833, 2021). A site's number counts its element's sites in the structure's order.", "The remaining notes are on the crystal's structure and ground state.", "A real form can lie above another if it is made at high pressure or temperature. DFT can also misrank two forms, as r²SCAN puts rutile above anatase, and hcp Co above bcc.", "In a crystal of molecules, the gap in r²SCAN+rVV10 was typically 35 to 45% narrower than by G₀W₀ in our tests."], "structure": {"cell": {"a": 12.084, "b": 3.987, "c": 21.712, "beta": 107.67}, "sites": [["B", "4e", 0.0876, 0.1184, 0.3644], ["B", "4e", 0.1716, 0.6436, 0.1615], ["B", "4e", 0.2779, 0.1888, 0.9636], ["B", "4e", 0.3159, 0.6227, 0.595], ["S", "4e", 0.0535, 0.5144, 0.1915], ["S", "4e", 0.1214, 0.1965, 0.9439], ["S", "4e", 0.1625, 0.6703, 0.5843], ["S", "4e", 0.2028, 0.009, 0.3318], ["S", "4e", 0.3113, 0.5652, 0.2192], ["S", "4e", 0.3461, 0.1586, 0.406], ["S", "4e", 0.3837, 0.0538, 0.0384], ["S", "4e", 0.4203, 0.7591, 0.6692]], "relaxed_in": "r²SCAN+rVV10", "starting_structure": "a measured one from the Crystallography Open Database"}, "values": {"sites": {"B1": {"Vzz_1e21_V_per_m2": 2.06, "asymmetry": 0.12, "Vzz_axis": "at 90° to its shortest bond (to S)", "isotope": "11B", "quadrupole_coupling_size_MHz": 2.02, "highest_NQR_line_MHz": 1.01}, "B2": {"Vzz_1e21_V_per_m2": 2.06, "asymmetry": 0.13, "Vzz_axis": "at 90° to its shortest bond (to S)", "isotope": "11B", "quadrupole_coupling_size_MHz": 2.02, "highest_NQR_line_MHz": 1.01}, "B3": {"Vzz_1e21_V_per_m2": 2.03, "asymmetry": 0.12, "Vzz_axis": "at 89° to its shortest bond (to S)", "isotope": "11B", "quadrupole_coupling_size_MHz": 1.99, "highest_NQR_line_MHz": 0.999}, "B4": {"Vzz_1e21_V_per_m2": 2.05, "asymmetry": 0.13, "Vzz_axis": "at 90° to its shortest bond (to S)", "isotope": "11B", "quadrupole_coupling_size_MHz": 2.01, "highest_NQR_line_MHz": 1.01}, "S1": {"Vzz_1e21_V_per_m2": 12.1, "asymmetry": 0.35, "isotope": "33S", "quadrupole_coupling_size_MHz": 20.3, "highest_NQR_line_MHz": 10.3}, "S2": {"Vzz_1e21_V_per_m2": 10.9, "asymmetry": 0.07, "isotope": "33S", "quadrupole_coupling_size_MHz": 18.3, "highest_NQR_line_MHz": 9.16}, "S3": {"Vzz_1e21_V_per_m2": 10.8, "asymmetry": 0.06, "isotope": "33S", "quadrupole_coupling_size_MHz": 18.2, "highest_NQR_line_MHz": 9.09}, "S4": {"Vzz_1e21_V_per_m2": 22.8, "asymmetry": 0.44, "isotope": "33S", "quadrupole_coupling_size_MHz": 38.3, "highest_NQR_line_MHz": 19.8}, "S5": {"Vzz_1e21_V_per_m2": 23.1, "asymmetry": 0.45, "isotope": "33S", "quadrupole_coupling_size_MHz": 38.8, "highest_NQR_line_MHz": 20.0}, "S6": {"Vzz_1e21_V_per_m2": 22.7, "asymmetry": 0.46, "isotope": "33S", "quadrupole_coupling_size_MHz": 38.2, "highest_NQR_line_MHz": 19.8}, "S7": {"Vzz_1e21_V_per_m2": 12.1, "asymmetry": 0.37, "isotope": "33S", "quadrupole_coupling_size_MHz": 20.3, "highest_NQR_line_MHz": 10.4}, "S8": {"Vzz_1e21_V_per_m2": 23.0, "asymmetry": 0.49, "isotope": "33S", "quadrupole_coupling_size_MHz": 38.6, "highest_NQR_line_MHz": 20.1}}}, "ground_state": {"method": "r²SCAN+rVV10", "program": "dft", "energy_above_hull_meV_per_atom": 12, "magnetic_order": "none"}, "notes_on_the_results": {"notes": ["By Löwdin's projections, B1's p orbital along the axis of Vzz holds 0.66 electrons, and the two across it 0.82 each on average; B2's p orbital along the axis of Vzz holds 0.67 electrons, and the two across it 0.82 each on average; B4's p orbital along the axis of Vzz holds 0.67 electrons, and the two across it 0.82 each on average. These counts move charge from anions to cations, so they compare only between sites with like neighbours, and to about 0.03 electron. In our tests an imbalance of under 0.2 electron followed the gradient poorly.", "The remaining notes are on the crystal's structure and ground state.", "The crystal lies 12 meV per atom above another structure of this formula, in space group P2_1/c too, whose strongest bonds, judged by their lengths, form chains."]}, "run_times": {"this_property": ["r²SCAN+rVV10 single point with electric field gradients (48 atoms, 36 k-points): 36 s on 16 vCPUs (Intel Xeon).", "r²SCAN+rVV10 single point (48 atoms, 36 k-points): 53 s on 16 vCPUs (Intel Xeon).", "Together these used 24 vCPU-minutes."]}}